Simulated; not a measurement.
{"formula": "Zn2MnO3", "space_group": "Cc", "property": "phonon spectrum", "method": {"name": "harmonic phonons by finite displacements in r²SCAN+U", "program": "The DFT code for the forces and phonopy 4.13 for the dynamical matrices, with our own scripts for the force constants, their interpolation and the sums", "known_error": "In our tests of r²SCAN on magnetic insulators, mostly with a U, the highest optical frequency at Γ, without any longitudinal shift, was typically 1% from the measured one and at worst 35% (17 crystals), and the entropy, which lacks the spins' part, up to 22% too low (4). Those tests had phonopy's usual interpolation, and not this one, which hasn't been tested against measurement. It's least sure for the softest sound waves, which it can make too stiff or too soft, and so for the displacements, above all in layers, chains or molecules."}, "notes": ["The force constants are from frozen waves at 6 distinct wavevectors, on a superlattice that is at least 11 Å across.", "The LO–TO splitting is from Born charges and ε∞ found by perturbation theory with PBEsol+U, on the crystal as relaxed in PBEsol+U, with a U of 3.9 eV on Mn, so the longitudinal modes and the highest frequency are less sure than the rest.", "The optical frequencies at Γ are without the shift of the longitudinal modes.", "The sums over the modes are given whether or not the crystal survives to each temperature, and leave out anharmonicity, thermal expansion and the spins' part.", "An instability between the calculated wavevectors could be missed, as could a weak one to a uniform strain.", "The Debye temperature is that of a Debye spectrum with the same mean frequency, and can lie far from the usual one, which rests on the sound waves.", "Wavevectors q are in the reciprocal axes of the conventional cell. After ≡ comes the shortest equivalent one.", "The remaining notes are on the crystal's structure and ground state.", "In our tests on oxides of divalent Mn or Ni, the gap in r²SCAN with a U was mostly too narrow, by up to 1.8 eV.", "r²SCAN+U can choose the wrong magnetic order, or give one to a crystal that really has none."], "values": {"has_imaginary_modes": false, "highest_frequency_cm-1": 550, "optical_frequencies_at_gamma_cm-1": [84, 85, 105, 112, 120, 125, 156, 157, 165, 166, 243, 244, 247, 248, 259, 385, 389, 389, 417, 421, 435, 438, 444, 451, 477, 483, 486, 493, 497, 505, 526, 526, 536], "highest_longitudinal_frequency_at_gamma_cm-1": 537, "frequencies_at_zone_boundary_cm-1": {"q = (1, 0, 0) ≡ (0, 1, 0)": [59, 63, 82, 84, 103, 108, 120, 124, 126, 129, 153, 157, 179, 185, 244, 245, 262, 263, 402, 405, 413, 420, 429, 431, 439, 441, 462, 466, 478, 486, 503, 518, 531, 533, 546, 550], "q = (0, 0, 1/2)": [62, 62, 64, 64, 112, 112, 117, 117, 159, 159, 163, 163, 185, 185, 244, 244, 247, 247, 400, 400, 407, 407, 438, 438, 448, 448, 476, 476, 492, 492, 497, 497, 528, 528, 547, 547], "q = (1/2, 1/2, 0)": [70, 76, 94, 105, 110, 111, 117, 121, 139, 144, 150, 156, 185, 194, 238, 241, 244, 248, 407, 411, 417, 430, 435, 439, 444, 452, 465, 468, 469, 480, 505, 521, 527, 531, 542, 550], "q = (1/2, 1/2, 1/2)": [82, 83, 91, 96, 97, 104, 111, 114, 126, 127, 138, 142, 200, 204, 230, 235, 262, 265, 415, 418, 421, 423, 428, 431, 438, 440, 459, 461, 462, 464, 517, 520, 534, 539, 544, 546], "q = (1, 0, 1/2) ≡ (0, 1, 1/2)": [97, 97, 102, 102, 109, 109, 118, 118, 128, 128, 144, 144, 214, 214, 222, 222, 245, 245, 420, 420, 428, 428, 438, 438, 447, 447, 452, 452, 469, 469, 514, 514, 539, 539, 543, 543]}, "dispersion_cm-1": {"(ζ, 0, 0)": {"ζ = 0": [0, 0, 0, 84, 85, 105, 112, 120, 125, 156, 157, 165, 166, 243, 244, 247, 248, 259, 389, 389, 417, 421, 435, 438, 444, 451, 477, 483, 486, 493, 497, 504, 525, 526, 531, 536], "ζ = 1/2*": [60, 62, 97, 97, 111, 114, 118, 123, 124, 143, 159, 162, 186, 219, 220, 241, 244, 248, 405, 414, 426, 427, 434, 436, 448, 451, 454, 461, 482, 486, 502, 516, 529, 533, 543, 548], "ζ = 1": [59, 63, 82, 84, 103, 108, 120, 124, 126, 129, 153, 157, 179, 185, 244, 245, 262, 263, 402, 405, 413, 420, 429, 431, 439, 441, 462, 466, 478, 486, 503, 518, 531, 533, 546, 550]}, "(0, ζ, 0)": {"ζ = 0": [0, 0, 0, 84, 85, 105, 112, 120, 125, 156, 157, 165, 166, 243, 244, 247, 248, 259, 385, 389, 417, 421, 435, 438, 444, 451, 477, 482, 486, 493, 496, 505, 525, 526, 534, 537], "ζ = 1/2*": [32, 62, 86, 95, 96, 99, 119, 120, 123, 143, 144, 148, 153, 229, 248, 252, 256, 257, 392, 399, 420, 425, 428, 442, 444, 448, 460, 463, 480, 488, 500, 518, 528, 533, 539, 543], "ζ = 1": [59, 63, 82, 84, 103, 108, 120, 124, 126, 129, 153, 157, 179, 185, 244, 245, 262, 263, 402, 405, 413, 420, 429, 431, 439, 441, 462, 466, 478, 486, 503, 518, 531, 533, 546, 550]}, "(0, 0, ζ)": {"ζ = 0": [0, 0, 0, 84, 85, 105, 112, 120, 125, 156, 157, 165, 166, 243, 244, 247, 248, 259, 385, 389, 417, 421, 435, 438, 444, 451, 477, 483, 486, 493, 497, 505, 525, 526, 534, 536], "ζ = 1/4*": [33, 34, 79, 80, 100, 109, 114, 118, 123, 157, 157, 165, 165, 238, 244, 245, 247, 247, 390, 395, 412, 417, 437, 440, 447, 449, 478, 478, 485, 488, 501, 502, 526, 528, 540, 542], "ζ = 1/2": [62, 62, 64, 64, 112, 112, 117, 117, 159, 159, 163, 163, 185, 185, 244, 244, 247, 247, 400, 400, 407, 407, 438, 438, 448, 448, 476, 476, 492, 492, 497, 497, 528, 528, 547, 547]}}, "density_of_states": {"bin_width_cm-1": 40, "percent_of_modes": [0, 4, 15, 14, 2, 5, 9, 0, 0, 1, 16, 14, 7, 12]}, "mean_frequency_cm-1": 311, "mean_frequency_by_element_cm-1": {"Zn": 181, "Mn": 194, "O": 436}, "debye_temperature_of_the_mean_frequency_K": 596, "widest_gap_cm-1": 120, "branch_groups": [{"branches": 18, "range_cm-1": [0, 265], "kinetic_energy_percent": {"Zn": 61, "Mn": 29, "O": 11}}, {"branches": 18, "range_cm-1": [385, 550], "kinetic_energy_percent": {"O": 89}}], "zero_point_energy_meV_per_atom": 57.8, "vibrational_free_energy_meV_per_atom": {"50 K": 57, "100 K": 55, "200 K": 44, "298 K": 25, "600 K": -73, "1000 K": -258}, "vibrational_entropy_J_per_K_mol_atoms": {"50 K": 1.9, "100 K": 6.5, "200 K": 15.3, "298 K": 22.6, "600 K": 38.1, "1000 K": 50.4}, "isochoric_heat_capacity_J_per_K_mol_atoms": {"50 K": 4.2, "100 K": 9.2, "200 K": 16.4, "298 K": 20.1, "600 K": 23.5, "1000 K": 24.4}, "isochoric_specific_heat_at_298_K_J_per_g_K": 0.516, "mean_on_site_force_constant_N_per_m": {"Zn": 171, "Mn": 166, "O": 192}, "rms_displacement_along_one_axis_at_298_K_Å": {"Zn": 0.092, "Mn": 0.096, "O": 0.091}, "rms_displacement_along_one_axis_at_0_K_Å": {"Zn": 0.044, "Mn": 0.047, "O": 0.056}, "rms_displacement_by_axis_at_298_K_Å": {"Zn": {"a": 0.092, "b": 0.091, "c": 0.092}, "Mn": {"a": 0.096, "b": 0.094, "c": 0.099}, "O": {"a": 0.091, "b": 0.09, "c": 0.092}}}, "structure": {"cell": {"a": 5.656, "b": 9.817, "c": 5.626, "beta": 109.21}, "sites": [["Zn", "4a", 0.0001, 0.0839, -0.0004], ["Zn", "4a", 0, 0.247, 0.5], ["Mn", "4a", 0.0005, 0.4172, 0.9979], ["O", "4a", 0.115, 0.0819, 0.371], ["O", "4a", 0.13, 0.2447, 0.8721], ["O", "4a", 0.1317, 0.4099, 0.3817]], "relaxed_in": "r²SCAN+U (U = 1.7 eV on Mn)", "starting_structure": "a calculated one from the Alexandria database"}, "ground_state": {"method": "r²SCAN+U", "program": "dft", "energy_above_hull_meV_per_atom": 19, "magnetic_order": "antiferromagnetic"}, "notes_on_the_results": {"notes": ["For the interpolation, each force constant, apart from the dipoles' part, which is summed by Ewald's method, is shared among its pair's periodic images, with weights that fall as the seventh power of their distance, and the shares are then adjusted to meet Born and Huang's conditions of rotational invariance and zero stress. That leaves the modes at the superlattice's own wavevectors as they were calculated.", "The zone's boundary is listed only where a wave doubles the cell. The softest mode there has 68% of its kinetic energy on Zn, 17% on O and 14% on Mn. Zn moves furthest.", "The forces are those of its calculated antiferromagnetic order at 0 K.", "The dispersion's lines are in the reciprocal axes of the conventional cell, and run from Γ up to the wave that doubles the primitive cell. A point with * is interpolated, which is least sure for the lowest branches, and can make a real mode imaginary, or an imaginary one real. At ζ = 0 the longitudinal modes have their shift for that direction."]}, "run_times": {"this_property": ["r²SCAN+U single point, 163 runs (spin-polarised): from 23 s (12 atoms, 480 k-points) to 4.2 min (24 atoms, 240 k-points) on 16 vCPUs, summing to 4.7 h.", "PBEsol+U single point (12 atoms, 4×4×4 k-mesh, spin-polarised): 19 s on 4 vCPUs (Intel Xeon).", "PBEsol+U single point, 2 runs (12 atoms, spin-polarised): 15 s (288 k-points) and 20 s (294 k-points) on 16 vCPUs.", "PBEsol+U relaxation (12 atoms, 5×5×5 k-mesh, spin-polarised, 4 steps): 18 s on 16 vCPUs (Intel Xeon).", "PBEsol+U single point with band energies, 2 runs (12 atoms, 294 k-points, spin-polarised): 21 s (bands at 8 k-points) and 57 s (bands at 488 k-points) on 16 vCPUs (Intel Xeon).", "PBEsol+U DFPT permittivity and Born charges with their ground state (12 atoms, 294 k-points, further k-points of its own for the field's response, spin-polarised): 4.2 min on 16 vCPUs (Intel Xeon).", "phonopy, phonon spectrum and thermal properties from given force constants (12 atoms): 6 s on 4 vCPUs (AMD EPYC).", "phonopy, phonon spectrum and thermal properties from given force constants (12 atoms): 46 s on 1 vCPU (Intel Xeon).", "phonopy, phonon density of states from given force constants (12 atoms): 20 s on 1 vCPU (Intel Xeon).", "phonopy, phonon dispersion from given force constants (12 atoms): 1 s on 1 vCPU (Intel Xeon).", "Together these used 77 vCPU-hours."]}}